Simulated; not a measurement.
{"formula": "TlCr5Se8", "space_group": "C2/m", "property": "relaxed structure and ground state", "method": {"name": "PBE+U (U = 2.8 eV on Cr)", "program": "dft", "in_general": "The crystal is relaxed with density functional theory in a plane-wave PAW code, using PBE+U, with spin. That is PBE, a GGA functional, with Dudarev's U of 2.4 eV on V, 2.8 eV on Cr, 3.9 eV on Mn, 3.5 eV on Fe, 3.32 eV on Co, 6.2 eV on Ni, 4.38 eV on Mo and 6.2 eV on W. DFT starts from a learned potential's guess (PET-MAD or PET-OMat) where that lies near the starting structure, and from the starting structure too where the guess goes far. A few collinear magnetic orders are tried wherever a moment survives, and the relaxation keeps the starting symmetry unless such an order, or an order of the orbitals, lowers it. All this is at 0 K, for perfectly ordered crystals, without zero-point energy, spin–orbit coupling or long-range dispersion forces. Each U acts on the metal's d orbitals, made orthogonal to its neighbours' orbitals. The values are those that Wang et al. use (2021, Sci. Rep. 11, 15496), but we refitted V's, Cr's and Fe's to measured enthalpies, since theirs act on other orbitals and are too strong on these. With a U the d electrons can settle in several states, so the DFT code searches for the lowest within the cell. Where its orbitals have less symmetry than the crystal, the atoms are free to follow.", "caveats": ["The U was chosen for oxides and halides. In our tests with r²SCAN and its own U on 17 magnetic insulators of Cr to Ni with S, Se or Te, the gaps missed the measured ones by 0.6 eV on average with that U, and by 0.7 without. Those of Cr and Mn stayed too narrow, and those of FePS₃, La₂Co₂O₃Se₂ and NiS₂ became about 1 eV too wide. It also gave gaps of about 1.5 eV to NiS, which is probably a metal (Panda et al., arXiv:1311.7443), and to FeS as it relaxed from NiS's structure, though its real form has 0.04 (quoted by Ricci and Bousquet, arXiv:1511.01327).", "Spin–orbit coupling, which is left out, may narrow or close this gap. In our tests on 202 insulators with thallium, pooled over methods from PBE and r²SCAN to hybrids and G₀W₀, it took 0.15 eV off the gap in the median, and up to 1.0.", "The reference energies of O₂, F₂, Cl₂ and each metal with a U, and most values of U, were fitted to measured formation enthalpies, which may have included this crystal's."]}, "notes": ["The U was chosen for oxides and halides. In our tests with r²SCAN and its own U on 17 magnetic insulators of Cr to Ni with S, Se or Te, the gaps missed the measured ones by 0.6 eV on average with that U, and by 0.7 without. Those of Cr and Mn stayed too narrow, and those of FePS₃, La₂Co₂O₃Se₂ and NiS₂ became about 1 eV too wide. It also gave gaps of about 1.5 eV to NiS, which is probably a metal (Panda et al., arXiv:1311.7443), and to FeS as it relaxed from NiS's structure, though its real form has 0.04 (quoted by Ricci and Bousquet, arXiv:1511.01327)."], "caution": "Some of these results are doubtful; see the notes after them.", "structure": {"cell": {"a": 19.311, "b": 3.732, "c": 9.179, "beta": 105.62}, "sites": [["Tl", "2a", 0, 0, 0], ["Cr", "2d", 0, 0.5, 0.5], ["Cr", "4i", 0.1575, 0, 0.4721], ["Cr", "4i", 0.2043, 0, 0.8321], ["Se", "4i", 0.0761, 0, 0.6489], ["Se", "4i", 0.2628, 0, 0.3461], ["Se", "4i", 0.3292, 0, 0.0113], ["Se", "4i", 0.418, 0, 0.6798]], "relaxed_in": "PBE+U (U = 2.8 eV on Cr)", "starting_structure": "a measured one from the Crystallography Open Database", "before_relaxation": {"space_group": "C2/m", "cell": {"a": 18.699, "b": 3.594, "c": 8.942, "beta": 104.7}, "sites": [["Tl", "2a", 0, 0, 0], ["Cr", "2d", 0, 0.5, 0.5], ["Cr", "4i", 0.1571, 0, 0.4819], ["Cr", "4i", 0.2046, 0, 0.8336], ["Se", "4i", 0.0738, 0, 0.6613], ["Se", "4i", 0.2604, 0, 0.3425], ["Se", "4i", 0.3319, 0, 0.007], ["Se", "4i", 0.415, 0, 0.6789]]}}, "values": {"volume_Å3_per_atom": 22.75, "density_g_per_cm3": 5.71, "formation_energy_eV_per_atom": -0.605, "band_gap_eV": 0.07, "least_direct_gap_eV": 0.26, "magnetic_order": "ferromagnetic", "net_spin_moment_μB_per_formula_unit": 15.0, "largest_atomic_spin_moment_μB": 3.2}, "measured": ["Measured at an unlisted temperature: a = 18.699 Å, b = 3.594 Å, c = 8.942 Å and β = 104.70° (Klepp and Boller, Journal of Solid State Chemistry 48, 388, 1983; COD 1536714). The relaxed volume is 9.6% larger. In the measured cell, the relaxed fractional coordinates put every atom within 0.13 Å of its measured place."], "notes_on_the_results": {"notes": ["Relaxed TlCr₅Se₈: space group C2/m, 14 atoms in the primitive cell, 22.75 Å³ per atom, 5.71 g/cm³", "Neighbours: Tl has 10 Se (4 at 3.48, 4 at 3.82 and 2 at 3.88 Å) and 2 Tl at 3.73 Å. Cr1 has 6 Se (4 at 2.54 and 2 at 2.58 Å) [CrSe₆ octahedron, angles 85 to 95°]. Cr2 and Cr3 have 6 Se at 2.53 to 2.69 Å [CrSe₆ octahedron, angles 84 to 99°]. Se1 has 4 Cr (3 at 2.54 and 1 at 2.59 Å) and 1 Tl at 3.88 Å. Se2 has 5 Cr (1 at 2.60, 2 at 2.67 and 2 at 2.69 Å). Se3 and Se4 have 3 Cr at 2.53 to 2.58 Å and 2 Tl at 3.48 to 3.82 Å. The shortest Cr–Cr distance is 3.18 Å.", "Formation energy: −0.605 eV per atom, from hcp Tl (space group P6_3/mmc), Cr's fitted energy and trigonal Se (space group P3_121).", "Magnetism: ferromagnetic, with a net moment of 15.00 μB per formula unit (μ₀M = 0.549 T). The moments within atomic spheres, whose radii are about 0.4 of each atom's shortest bond and so grow with it, are Cr1 3.09, Cr2 3.20, Cr3 3.17, Se1 −0.23, Se2 −0.21, Se3 −0.28, Se4 −0.24 μB.", "This is the lowest state found from 28 collinear starts. On the structure relaxed from parallel spins, rougher runs with fewer k-points give the states these energies in meV per Cr, by the share of pairs that are opposed: parallel, 0; none of Cr2–Cr3 at 3.18 Å, none of Cr3–Cr3 at 3.63 Å, none of Cr1–Cr2 at 3.63 Å, all of Cr2–Cr2 at 3.94 Å, none of Cr1–Cr3 at 4.68 Å and none of Cr2–Cr3 at 4.90 Å, +13.5; all of Cr2–Cr3 at 3.18 Å, none of Cr3–Cr3 at 3.63 Å, none of Cr1–Cr2 at 3.63 Å, all of Cr2–Cr2 at 3.94 Å, all of Cr1–Cr3 at 4.68 Å and all of Cr2–Cr3 at 4.90 Å, +18.8. With each relaxed and with the full k-points, the best other state lies 13.3 meV per Cr higher. The list leaves out further states, from +24 up.", "Occupations of the d shells' natural orbitals, out of 1 for each spin, with U = 2.8 eV on Cr: Cr1, majority 0.99, 0.98 × 2, 0.60, 0.53 and minority 0.25 × 2, 0.06, 0.05 × 2; Cr2, majority 0.99 × 2, 0.98, 0.60, 0.59 and minority 0.22, 0.21, 0.06, 0.05 × 2; Cr3, majority 0.99, 0.98 × 2, 0.60, 0.59 and minority 0.23, 0.21, 0.06, 0.05 × 2.", "These electrons may settle in several states, and this is the lowest that a search found in this cell.", "Band gap (PBE+U): 0.07 eV, indirect, from a point near k = (0.52, 0, 0.26) to a point near k = (0.98, 0.47, −0.49). Both edges belong to the majority spin. The least direct gap within one spin is 0.26 eV, at a point near k = (0, 0.14, 0). Spin–orbit coupling, which is left out, may narrow or close this gap. In our tests on 202 insulators with thallium, pooled over methods from PBE and r²SCAN to hybrids and G₀W₀, it took 0.15 eV off the gap in the median, and up to 1.0. Here k is in the reciprocal axes of the conventional cell.", "The formation energy rests on energies that were fitted to oxides and halides. In our tests in r²SCAN+U such fitted energies missed the enthalpies of 11 chalcogenides and nitrides of Ti, Cr, Mn, Ce and uranium by 0.05 eV per atom on average, though none was a chalcogenide of Cr or Ce. Several other such compounds missed by 0.25 to 0.8, and crystals like those get no formation energy here."], "on_the_method": {"caveats": ["The formation energy rests on energies that were fitted to oxides and halides. In our tests in r²SCAN+U such fitted energies missed the enthalpies of 11 chalcogenides and nitrides of Ti, Cr, Mn, Ce and uranium by 0.05 eV per atom on average, though none was a chalcogenide of Cr or Ce."]}}, "run_times": {"this_calculation": ["PBE+U single point, 20 runs (14 atoms, spin-polarised): from 10 s (25 k-points, light settings) to 51 s (40 k-points) on 4 vCPUs, summing to 7.8 min.", "PBE+U single point, 24 runs (spin-polarised): from 8 s (28 atoms, 30 k-points, light settings) to 49 s (56 atoms, 36 k-points, light settings) on 16 vCPUs, summing to 6.8 min.", "PBE+U search for the lowest filling of the orbitals, 2 runs (14 atoms, 10 k-points, spin-polarised, light settings): 10 to 21 s each on 4 vCPUs.", "PBE+U relaxation, 5 runs (spin-polarised): from 15 s (14 atoms, 144 k-points, 2 steps) to 41 s (28 atoms, 75 k-points, 2 steps) on 16 vCPUs (AMD EPYC), summing to 2.4 min.", "PBE+U single point with band energies, 3 runs (14 atoms, 150 k-points, spin-polarised): from 13 s (bands at 30 k-points) to 25 s (bands at 149 k-points) on 16 vCPUs (AMD EPYC), summing to 55 s.", "Together these used 3.3 vCPU-hours."]}}